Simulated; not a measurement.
{"formula": "C14H16N6O4", "space_group": "P2_1", "property": "effective masses", "method": {"name": "r²SCAN+rVV10 without spin–orbit coupling or phonons, as the bare bands' conductivity masses, averaged over each edge's carriers at 300 K", "program": "The DFT code and BoltzTraP2 26.3.1"}, "notes": ["A carrier's mass is the harmonic mean over directions.", "The distance to the next band is the least at one k-point, among the states within 0.1 eV of the edge.", "A density-of-states mass gives the effective density of states at 300 K, and can lie under the conductivity mass where a band isn't parabolic.", "Values are capped at 50 mₑ. A heavier mass is only rough, and the interpolation's noise can make it far too light.", "Coordinates of k are in the reciprocal axes of the conventional cell.", "The remaining notes are on the crystal's structure and ground state.", "In a crystal of molecules, the gap in r²SCAN+rVV10 was typically 35 to 45% narrower than by G₀W₀ in our tests."], "caution": "Some of these results are doubtful; see the notes after them.", "structure": {"cell": {"a": 4.85, "b": 15.763, "c": 9.988, "beta": 101.41}, "sites": [["C", "2a", 0.0057, 0, 0.2903], ["C", "2a", 0.0882, 0.0339, 0.5684], ["C", "2a", 0.1233, 0.5755, 0.5219], ["C", "2a", 0.1645, 0.559, 0.6614], ["C", "2a", 0.2169, 0.9582, 0.3807], ["C", "2a", 0.2594, 0.9754, 0.5198], ["C", "2a", 0.2992, 0.1009, 0.0307], ["C", "2a", 0.3244, 0.8126, 0.9236], ["C", "2a", 0.3247, 0.3048, 0.8539], ["C", "2a", 0.3847, 0.6076, 0.7576], ["C", "2a", 0.4254, 0.1818, 0.9879], ["C", "2a", 0.4382, 0.239, 0.6599], ["C", "2a", 0.4609, 0.7329, 0.8839], ["C", "2a", 0.4643, 0.3626, 0.9715], ["H", "2a", 0.027, 0.4868, 0.8182], ["H", "2a", 0.1179, 0.0466, 0.677], ["H", "2a", 0.1177, 0.1156, 0.0773], ["H", "2a", 0.1469, 0.7953, 0.9709], ["H", "2a", 0.1408, 0.3359, 0.7918], ["H", "2a", 0.2332, 0.0581, 0.9444], ["H", "2a", 0.2596, 0.6202, 0.4839], ["H", "2a", 0.2274, 0.2582, 0.608], ["H", "2a", 0.3497, 0.9127, 0.342], ["H", "2a", 0.4251, 0.9433, 0.59], ["H", "2a", 0.4371, 0.1717, 0.686], ["H", "2a", 0.3649, 0.2488, 0.1673], ["H", "2a", 0.4008, 0.6663, 0.0634], ["H", "2a", 0.415, 0.7502, 0.4078], ["H", "2a", 0.4291, 0.914, 0.0714], ["H", "2a", 0.4381, 0.1257, 0.2908], ["O", "2a", 0.2146, 0.2294, 0.9002], ["O", "2a", 0.2577, 0.6836, 0.7947], ["O", "2a", 0.4673, 0.7894, 0.2214], ["O", "2a", 0.4879, 0.5578, 0.8742], ["N", "2a", 0.0198, 0.8469, 0.7239], ["N", "2a", 0.1725, 0.335, 0.3591], ["N", "2a", 0.2288, 0.8694, 0.8061], ["N", "2a", 0.2353, 0.3976, 0.0324], ["N", "2a", 0.2859, 0.4613, 0.1032], ["N", "2a", 0.2972, 0.5198, 0.1703]], "relaxed_in": "r²SCAN+rVV10", "starting_structure": "a measured one from the Crystallography Open Database"}, "values": {"electron_mass_mₑ": 12, "electron_masses_by_direction_mₑ": {"at 13° from the normal to the bc plane": 9.6, "along b": 13, "at 13° from c": 15}, "electron_density_of_states_mass_mₑ": 5.9, "effective_density_of_conduction_states_at_300_K_per_cm3": 3.6e+20, "conduction_bottom_at": "Γ", "distance_to_the_next_conduction_band_eV": 0.0, "hole_mass_mₑ": 3.3, "hole_masses_by_direction_mₑ": {"along a": 1.1, "along b": "over 50", "normal to the ab plane": "over 50"}, "hole_density_of_states_mass_mₑ": 6.4, "effective_density_of_valence_states_at_300_K_per_cm3": 4.1e+20, "valence_top_at": "zone-boundary point k = (0.5, 0, −0.5)", "distance_to_the_next_valence_band_eV": 0.0}, "ground_state": {"method": "r²SCAN+rVV10", "program": "dft", "energy_above_hull_meV_per_atom": 363, "magnetic_order": "none"}, "notes_on_the_results": {"notes": ["Holes, whose edge lies at the zone-boundary point k = (0.5, 0, −0.5): 1.12 mₑ along a, 57 along b and 2100 normal to the ab plane, with a harmonic mean of 3.30. Their density-of-states mass, with all bands and valleys, is 6.41 mₑ. At the edge's own wavevector, the next band lies 0.02 eV lower. Among the states within 0.1 eV of the edge, that vertical distance falls to zero.", "HSE06 puts the valence top at zone-boundary point k = (0.5, 0, 0), so the holes' masses may differ from these."], "on_the_method": {"known_error": "We have no test on crystals of molecules or on bands as narrow as its electrons' and holes', whose masses depend strongly on the functional, and whose real carriers often hop as small polarons."}}, "run_times": {"this_property": ["r²SCAN+rVV10 single point with band energies, 6 runs (80 atoms, 20 k-points): from 22 s (bands at 1 k-point) to 10 min (bands at 320 k-points) on 16 vCPUs, summing to 25 min.", "BoltzTraP2, band interpolation and Boltzmann transport (80 atoms, 12 bands, 351 irreducible k-points): 4 s on 4 vCPUs (AMD EPYC).", "Together these used 6.6 vCPU-hours."]}}